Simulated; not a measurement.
{"material": "amorphous Sb₄₅Ag₅Se₅₀", "nominal_atomic_percent": {"Ag": 5.0, "Sb": 45.0, "Se": 50.0}, "how_its_cells_were_made": "The learned potential PET-MAD-S 1.6 cooled 6 melts of about 100 atoms (starting temperature 1000 to 1200 K) at 8.2 to 9.3 K/ps, under 1 GPa and with its pressure corrected to DFT's, to 45% of their starting temperature, and then to 300 K in a few ps. VASP, in r²SCAN+rVV10 without spin, then relaxed each glass's atoms and volume at 0 K. The melts were cooled under a load, which was chosen to bring six trial glasses near their measured densities. So fast a quench leaves more disorder than a real glass has, and the composition may really crystallise or unmix.", "cell": "Number 1 of 6. One cell's values scatter about the glass's.", "atoms_in_the_cell": {"Ag": 5, "Sb": 45, "Se": 50}, "structure": {"method": "A learned potential's quench, last relaxed in r²SCAN+rVV10 by our DFT code.", "cubic_cell_side_angstrom": 14.536, "positions_angstrom": {"Ag": [[3.49, 12.78, 11.34], [4.08, 9.43, 6.19], [13.22, 7.08, 9.49], [12.78, 4.46, 12.65], [4.74, 1.01, 13.81]], "Sb": [[6.12, 7.15, 11.64], [1.25, 11.57, 0.23], [10.22, 8.22, 12.58], [13.12, 5.14, 1.99], [6.98, 6.15, 2.47], [0.84, 5.21, 11.27], [4.28, 5.38, 6.28], [0.62, 6.38, 4.93], [10.01, 3.4, 8.71], [13.39, 3.93, 6.55], [5.14, 14.0, 6.44], [2.26, 13.74, 6.23], [3.14, 8.41, 2.92], [0.13, 9.77, 11.98], [14.27, 0.12, 3.37], [1.11, 10.44, 8.46], [7.53, 0.18, 10.81], [9.56, 4.98, 2.95], [8.38, 8.49, 1.49], [11.91, 13.38, 0.67], [0.62, 2.35, 8.19], [0.13, 1.24, 14.48], [8.28, 10.52, 9.82], [12.16, 8.65, 7.12], [11.62, 1.72, 5.64], [8.53, 4.23, 12.3], [5.24, 2.79, 1.44], [8.56, 11.98, 6.35], [5.87, 3.04, 5.63], [4.52, 2.17, 9.34], [8.81, 6.59, 10.61], [13.34, 13.38, 10.28], [3.36, 7.55, 9.0], [1.76, 1.41, 11.1], [12.26, 6.57, 5.06], [13.57, 1.89, 11.93], [7.67, 12.29, 13.68], [1.83, 3.62, 0.41], [6.53, 13.73, 2.95], [7.36, 7.13, 7.81], [8.73, 3.66, 5.35], [4.88, 9.94, 0.21], [9.75, 3.0, 0.88], [11.74, 8.88, 3.33], [9.22, 12.63, 3.14]], "Se": [[11.05, 1.11, 8.07], [13.46, 12.1, 12.55], [3.01, 10.92, 2.23], [12.39, 10.47, 5.28], [5.36, 8.95, 9.87], [5.88, 2.06, 11.73], [13.56, 12.29, 2.44], [6.2, 12.52, 11.51], [2.31, 0.1, 13.36], [10.45, 5.09, 13.88], [1.32, 13.55, 9.73], [5.73, 7.53, 5.67], [12.37, 4.58, 8.86], [9.28, 5.98, 6.41], [0.17, 5.53, 14.47], [10.4, 10.47, 11.26], [4.14, 4.03, 3.33], [10.01, 2.43, 11.12], [2.38, 7.37, 11.4], [8.98, 14.4, 13.01], [2.27, 14.17, 3.66], [6.81, 2.63, 8.17], [2.62, 10.67, 12.62], [10.61, 0.19, 2.55], [7.28, 1.67, 2.65], [9.22, 8.82, 3.95], [9.19, 12.72, 8.79], [4.75, 14.08, 9.05], [6.45, 10.01, 2.34], [6.62, 4.73, 0.31], [12.33, 2.71, 1.46], [10.24, 11.45, 0.77], [7.04, 8.94, 13.22], [8.48, 14.35, 5.37], [3.9, 7.54, 0.61], [1.53, 4.71, 8.84], [0.4, 4.1, 3.48], [2.77, 3.84, 12.5], [13.5, 14.38, 5.84], [2.72, 2.08, 6.69], [12.61, 7.34, 11.94], [13.24, 11.34, 8.54], [0.58, 8.06, 2.96], [9.01, 9.15, 7.65], [14.43, 9.37, 14.52], [5.93, 11.53, 6.59], [0.21, 8.09, 7.62], [1.97, 10.87, 6.04], [4.9, 5.4, 8.86], [5.61, 13.36, 0.47]]}}, "density": {"method": "The volume that VASP's r²SCAN+rVV10 gave after the learned potential's quench.", "known_error": "It was about 4% under the measured density in 32 chalcogenide glasses and films.", "g_per_cm3": 5.39}, "thermal_conductivity": {"method": "Calculated by the harmonic theory of Allen and Feldman, in r²SCAN+rVV10 without spin, by our plane-wave PAW DFT code. That relaxed the cell's atoms again at its volume, to 0.003 eV/Å, and found its force constants by perturbation theory, at 420 eV and Γ. They were interpolated to 4×4×4 wavevectors, with the long-ranged forces of the Born charges. A mode's diffusivity sums its couplings to the others by the heat flux, and we gave that sum's delta function a Gaussian's standard deviation of 0.32 meV, which is four spacings of the lower half of the modes. The modes have Bose–Einstein statistics, and the structure is frozen at every temperature. Anharmonicity, the long free paths of sound waves, any electrons' heat and a film's interfaces are left out.", "known_error": "It usually reads low, and it failed its check on changes. For about 35 chalcogenide glasses and films at room temperature, it gave a median of about 0.75 of the measured value, and 0.6 to 1.15 for eight in ten. Most bulk selenides read about 0.7, as did Ge₂Sb₂Te₅, the best-measured film, while one laboratory's films and two Te-rich glasses mostly read high. It followed the changes among bulk Ge–Ga–Se glasses, but among like tellurides it did worse than assuming none. Other temperatures are unchecked, and many such glasses soften or crystallise below 600 K.", "at_300_k_w_per_m_k": 0.171, "along_x_y_and_z_at_300_k_w_per_m_k": [0.172, 0.167, 0.174], "by_temperature_w_per_m_k": {"100 K": 0.155, "150 K": 0.164, "200 K": 0.168, "250 K": 0.17, "300 K": 0.171, "400 K": 0.172, "500 K": 0.173, "600 K": 0.173}}, "dielectric_response": {"method": "Perturbation theory in r²SCAN+rVV10 by our DFT code, on one shifted k-point, with the ions' part from the harmonic modes at Γ. One soft mode can dominate that part in a cell.", "known_error": "These weren't checked against measurements, and defect levels in a quenched cell's gap can inflate them. In 99 chalcogenide cells the electronic constant was a median 6% above that of a method in VASP, and the static one 9%. In this cell, the program warned that the k-points may be too few for this response.", "electronic_dielectric_constant": 12.3, "static_dielectric_constant": 24.8, "mean_born_charges_e": {"Ag": 1.09, "Sb": 2.28, "Se": -2.16}}, "run_times": ["r²SCAN+rVV10 relaxation, perturbation theory with a field and Allen–Feldman sums in our DFT code (100 atoms): 3,768 s on 16 vCPUs (AMD EPYC)."]}